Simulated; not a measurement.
{"formula": "Pr2AuP2O", "space_group": "C2/m", "property": "optical response and colour of a metal", "method": {"name": "r²SCAN", "program": "our DFT code", "known_error": "In our tests on 21 metals, its reflectance near 633 nm missed the measured one by 4 percentage points in the median, but by 19 to 28 in copper, TiN and AuAl₂, and in an earlier test by 38 in VN."}, "notes": ["The spectrum is that of independent particles, without local fields or spin–orbit coupling. The free electrons' damping isn't calculated, but taken as 0.1 eV. The transitions between bands are smeared by 0.1 eV, and their lifetimes, which would smooth peaks and dips, are left out.", "A reflectance is a flat surface's at normal incidence, and the colour is that of its mirror reflection in daylight. They and ε are means over polarisations. The film is free-standing and has that mean ε, and the sunlight is AM1.5G. The sphere is far smaller than the wavelength, and a value for a range is a mean over photon energy.", "The 4f electrons of Pr are held in the core, so every transition from or to them is missing.", "The remaining notes are on the crystal's structure and ground state.", "Pr is calculated as trivalent, with its 4f electrons held in the core, so their moment and levels are left out. Its PAW file is pslibrary's, regenerated with an added f projector that was set by agreement with VASP.", "The ground state's values with spin–orbit coupling are our DFT code's without it, plus the changes that VASP finds in r²SCAN, since our DFT code can't add it with our PAW files that hold 4f electrons in the core."], "caution": "The crystal's structure or ground state is in some doubt; see the notes after the results.", "values": {"unscreened_plasma_energy_of_free_electrons_eV": null, "polarisation_of_plasmon_and_onset": "none, as they are those of the mean ε", "lowest_plasmon_eV": null, "interband_onset_eV": null, "reflectance_percent": {"450 nm": 36, "550 nm": 38, "633 nm": 35, "650 nm": 36}, "permittivity_at_633_nm": {"ε1": 11, "ε2": 7.6}, "interband_ε2": {"0.5 eV": 3.8, "0.75 eV": 8.3, "1 eV": 4.9, "1.25 eV": 3.9, "1.5 eV": 6.8, "2 eV": 7.3, "3 eV": 12, "5 eV": 9.1}, "colour_CIELAB": {"L*": 67, "a*": -3, "b*": 0, "C*": 3}, "sunlight_absorbed_by_an_opaque_piece_percent": 63, "daylight_through_a_10_nm_film_percent": 39, "width_of_hyperbolic_range_eV": 0.0, "absorption_of_a_small_sphere_in_water_um2_per_um3": {"400 to 700 nm": 8.8, "700 to 1350 nm": 2.8}, "mean_interband_ε2_from_800_to_2500_nm": 5.9}, "structure": {"cell": {"a": 15.418, "b": 4.249, "c": 10.003, "beta": 130.92}, "sites": [["Pr", "4i", 0.1319, 0, 0.3118], ["Pr", "4i", 0.1743, 0, 0.7326], ["Au", "4i", 0.4128, 0, 0.1257], ["P", "4i", 0.1451, 0, 0.0245], ["P", "4i", 0.452, 0, 0.5473], ["O", "4i", 0.2789, 0, 0.631]], "relaxed_in": "r²SCAN", "starting_structure": "a measured one from the Crystallography Open Database"}, "ground_state": {"method": "r²SCAN", "program": "our DFT code", "energy_above_hull_meV_per_atom": 0, "magnetic_order_without_4f_moments": "none"}, "notes_on_the_results": {"notes": ["In this method it is a semimetal, whose few free carriers depend on how the Fermi level is smeared. Their plasma energy comes out about 1.1 eV (1.4 at 52° from c, 1.2 along b and 0.7 at 11° from a), which is too rough to count as a value, and the plasmon gets none either.", "Up to 8 eV, the mean ε₂ of the transitions between bands has local peaks of 8.8 at 0.7 eV, 10 at 1.7 eV and 12 at 3.1 eV. It is already over 1 at 0.3 eV, the lowest energy that is looked at, so no onset is given.", "At 633 nm, depending on the polarisation, the reflectance runs from 32 to 38%, a contrast of 6 points.", "The absorption of a small sphere of it in water has no strong, clear peak between 0.5 and 5 eV, but rises to 44 μm² per μm³ by 5 eV. The sphere's plasmon needs ε₁ near −3.5 and a small ε₂.", "From 5.31 eV to 6.79 eV, ε₁ is negative for one polarisation and positive for another, and that is the widest of several such stretches. But to count as hyperbolic it has to be larger in size than ε₂ in both, and no such range is 0.05 eV wide. Within that stretch it comes nearest at 6.51 eV, where ε is −0.99 + 6.2i at 20° from c and 0.94 + 5.9i along b.", "The remaining notes are on the crystal's structure and ground state.", "The ground state's bands, in r²SCAN, touch or overlap only slightly, and that functional can close a real gap."]}, "run_times": {"this_property": ["Our DFT code, r²SCAN single point with independent-particle optics (12 atoms, 240 k-points, 91 empty bands): 9.8 min on 16 vCPUs (AMD EPYC)."]}}